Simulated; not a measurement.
{"formula": "Al2O3", "space_group": "Pna2_1", "property": "point defect", "of": {"defect": "Be on Al's site", "site": ["Al", "4a", 0.177, 0.3476, 0.2007]}, "method": {"name": "r²SCAN supercell at one k-point, searched from several starting structures in PBEsol, corrected for its size, and set against HSE06's band edges", "program": "VASP 6.6.1, with our DFT code for the band edges and the permittivity, and pydefect 0.10.1 for the correction", "known_error": "Twenty-four acceptors' levels were 0.26 eV from measured ones on average, and mostly too deep, and localised holes were up to 0.8 eV too deep; formation energies were 0.5 eV off for Schottky and Frenkel pairs, nearly all in halides, and a like calculation of neutral oxygen vacancies was 0.8 eV off."}, "notes": ["The remaining notes are on the crystal's structure and ground state.", "A real form can lie above another if it is made at high pressure or temperature. DFT can also misrank two forms, as r²SCAN puts rutile above anatase, and hcp Co above bcc.", "The gap in r²SCAN is typically 20 to 30% too narrow, by our tests."], "caution": "Some of these results are doubtful; see the notes after them.", "structure": {"cell": {"a": 4.837, "b": 8.312, "c": 8.937}, "sites": [["Al", "4a", 0.1732, 0.0305, 0], ["Al", "4a", 0.1837, 0.66, 0.0098], ["Al", "4a", 0.1861, 0.346, 0.7881], ["Al", "4a", 0.177, 0.3476, 0.2007], ["O", "4a", 0.0204, 0.8243, 0.1288], ["O", "4a", 0.0216, 0.4881, 0.6353], ["O", "4a", 0.0186, 0.1685, 0.1411], ["O", "4a", 0.1567, 0.6686, 0.3742], ["O", "4a", 0.157, 0.999, 0.4054], ["O", "4a", 0.1567, 0.3388, 0.3997]], "relaxed_in": "r²SCAN", "starting_structure": "a measured one from the Crystallography Open Database"}, "values": {"host_band_gap_eV": 7.0, "stable_charges": [0, -1], "further_charges_may_be_stable": true, "transition_levels": [{"charges": "0/-1", "above_valence_band_eV": 1.63, "below_conduction_band_eV": 5.37, "kind": "hole localised at the defect"}], "formation_energy_with_fermi_level_at_valence_band_top_eV": {"0": 1.73, "-1": 3.36}, "formation_energy_with_fermi_level_in_mid_gap_eV": -0.14, "growth_for_these_energies": {"favours_the_defect": "most", "chemical_potentials_from_elements_at_0_K_eV": {"Be": -5.27, "Al": -6.56}, "in_equilibrium_with": ["O₂ gas at 1000 K and 1 bar", "solid BeAl₆O₁₀ from the Materials Project"]}, "unpaired_electrons": {"0": 1, "-1": 0}, "capture_of_a_carrier": {"charge_before": 0, "captures": "electron", "zero_phonon_line_eV": 5.37, "relaxation_energy_eV": 1.4, "mean_phonon_energy_meV": 80, "huang_rhys_factor": 17.5, "classical_barrier_to_nonradiative_capture_eV": 2.82, "emission_peak_if_radiative_eV": 3.97, "emission_width_at_300_K_eV": 0.82}}, "ground_state": {"method": "r²SCAN", "program": "our DFT code", "energy_above_hull_meV_per_atom": 25, "magnetic_order": "none"}, "notes_on_the_results": {"notes": ["Charges from +1 to −1 were calculated, in a supercell of 80 atoms whose images lie 9.6 Å apart. There, at one mean-value k-point, away from Γ, VASP relaxed nine defect structures with PBEsol, and then, with r²SCAN, the best at each charge that the defect held. A relaxation stops, often at its first step in the second functional, once it is predicted to gain under 4 meV more in the first or 8 meV in the second, and that gain is counted. One that runs out of steps may have up to 50 meV left. The size correction (after Kumagai and Oba) uses a static permittivity of 11.0 to 11.5 by axis. Of three sites it is on the one that is lowest at a charge of −1, by 1.00 and 1.01 eV in PBEsol. Its other charges were started only there, and on another site its levels may differ. Of the four sites that Al has, only three were calculated.", "Aligned by the mean electrostatic potential, HSE06's valence-band top lies 0.92 eV below r²SCAN's, and its conduction-band bottom 0.08 eV above r²SCAN's, whose gap is 6.00 eV with the supercell's settings. Unless it is said below, a deep level stays put while those edges move, so its depth changes by that edge's shift.", "At the level (0/−1) the hole is localised on a single O (one with 2 Al and 1 Be neighbours). Its energy is taken from the orbital that it empties, in the distorted cell with that orbital filled, since r²SCAN would spread it out, and moves with the valence-band top from r²SCAN to HSE06. It isn't known whether the defect can turn positive, since no starting structure put a second hole into the first one's distortion.", "At a charge of −1, it has 4 O at 1.64 to 1.73 Å, where Al had 4 O at 1.74 to 1.78 Å. At a charge of 0 the defect has the localised hole. 75% of its orbital is on one O, with 10% on another O nearby. The first O's bond to Be, of 1.64 Å, lengthens by 0.13 Å, and its 2 bonds to Al, of 1.74 to 1.84 Å, lengthen by between 0.11 and 0.15 Å.", "At a charge of 0 the defect can capture an electron from the conduction-band bottom, which frees 5.37 eV. The atoms then move, by 1.4 amu^½ Å in mass-weighted distance, and give 1.40 eV to phonons, so the emission peaks at 3.97 eV. Of that relaxation, 0.51 eV is the correction for the cell's size, mostly for the ions' polarisation beyond it. The motion and its forces are only those within the cell. By the forces that set off that motion, the phonons' mean energy is 80 meV, and so the Huang–Rhys factor is 17. That makes the band 0.79 eV wide at half its height in the cold, and 0.82 eV at 300 K. The two states' parabolas cross 2.8 eV up, which is the classical barrier to capture without light. Any error in HSE06's gap passes into these energies. Stiff modes rule the phonons' mean energy, so the Huang–Rhys factor is a lower bound. In our tests in GaN, this method's emission peaks were 0.15 to 0.9 eV too low.", "By this method a hole also traps itself in the perfect crystal, by 1.28 eV, so no more than the rest of its depth binds it to the defect.", "O₂ is taken as no richer than at 1000 K and 1 bar, and all else is at 0 K. With the Fermi level less than 3.63 eV below the conduction-band bottom its energy is below zero, so it would form until it had pushed the Fermi level back.", "Only the nearest neighbours are listed, so longer bonds may be left out. HSE06 often makes so wide a gap too narrow, by a few tenths of an eV or, in the widest, by over 2 eV, so levels may lie further from one edge or both than is given, and one just inside the true gap may be missed. The edges' error also passes into the formation energies of charged states, and of those with a shallow or localised carrier.", "The remaining notes are on the crystal's structure and ground state.", "The crystal lies 25 meV per atom above another structure of this formula, a measured one (COD 2300448) in space group R-3c."]}, "run_times": {"this_property": ["Our DFT code, r²SCAN single point (40 atoms, 24 k-points): 17 s on 4 vCPUs (AMD EPYC).", "Our DFT code, HSE06 single point (40 atoms, 16 k-points): 67 s on 16 vCPUs (AMD EPYC).", "Our DFT code, r²SCAN single point with band energies (40 atoms, 54 k-points, bands at 4 k-points): 10 s on 16 vCPUs (AMD EPYC).", "Our DFT code, r²SCAN DFPT Γ-point phonons, permittivity and Born charges with their ground state (40 atoms, 24 k-points, further k-points of its own for the field's response): 94 s on 16 vCPUs (AMD EPYC).", "pydefect, finite-size charge corrections, 17 runs: 1 to 3 s each on 4 vCPUs (Intel Xeon), summing to 34 s.", "Its runs, timed or not, include those on the perfect crystal, and any on an element, but not those behind its hull of competing phases."]}}